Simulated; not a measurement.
{"formula": "AgIn3P2Te2", "space_group": "P-4m2", "property": "point defect", "of": {"defect": "O on P's site"}, "method": {"name": "HSE06 supercell at one k-point, with the atoms held where r²SCAN+rVV10 left them after a search in PBEsol, and corrected for its size", "program": "VASP 6.6.1, with our DFT code for the band gap and the permittivities, our DFT code for the step to the valence-band top, and pydefect 0.10.1 for the correction", "known_error": "Twenty donors' levels were 0.13 eV from measured ones on average, but the eight deeper than 0.1 eV were 0.3 off and the worst 1.2. Any check of this hybrid's levels against measurement, here or in the notes, used r²SCAN's step from the supercell's highest filled level to the valence-band top. None was repeated with the hybrid's own step, which is used here. That step is calculated in our DFT code, and is taken to be the same in VASP."}, "notes": ["Only the nearest neighbours are listed, so longer bonds may be left out.", "The remaining notes are on the crystal's structure and ground state.", "The ground state's two gaps alone don't show whether spin–orbit coupling has inverted the bands.", "r²SCAN+rVV10 puts Cu's and Ag's filled d levels too high, so such a compound's gap is typically 0.6 to 1.1 eV too narrow, and can close.", "With spin–orbit coupling a gap in r²SCAN+rVV10 is usually too narrow, unless the bands are inverted, so it needn't be nearer the real one than the gap without."], "caution": "Some of these results are doubtful; see the notes after them.", "values": {"host_band_gap_eV": 0.72, "stable_charges": [0, -1], "further_charges_may_be_stable": true, "transition_levels": [{"charges": "0/-1", "above_valence_band_eV": null, "below_conduction_band_eV": null}]}, "structure": {"cell": {"a": 4.301, "c": 12.629}, "sites": [["Ag", "1a", 0, 0, 0], ["In", "1d", 0, 0, 0.5], ["In", "2f", 0.5, 0.5, 0.2755], ["P", "2g", 0, 0.5, 0.3877], ["Te", "2g", 0, 0.5, 0.8642]], "relaxed_in": "r²SCAN+rVV10", "starting_structure": "a calculated one, made by putting other elements into a structure from the Materials Project or the Crystallography Open Database and relaxing it with the learned potential PET-OMat"}, "ground_state": {"method": "r²SCAN+rVV10", "program": "our DFT code", "energy_above_hull_meV_per_atom": 25, "magnetic_order": "none"}, "notes_on_the_results": {"notes": ["Charges from +1 to −1 were calculated, in a supercell of 48 atoms whose images lie 9.6 Å apart. There, at one mean-value k-point, away from Γ, VASP relaxed ten defect structures with PBEsol, and then, with r²SCAN+rVV10, the best at each charge that the defect held. A relaxation stops, often at its first step in the second functional, once it is predicted to gain under 4 meV more in the first or 8 meV in the second, and that gain is counted. One that runs out of steps may have up to 50 meV left. The size correction (after Kumagai and Oba) uses a static permittivity of 11.1 to 11.6 by axis, from our DFT code's perturbation theory with r²SCAN. That functional gives this crystal a direct gap of only 0.35 eV, so the permittivity is a rough one, from a coarse k-mesh that avoids the points of high symmetry.", "VASP then ran HSE06 on two of the defect's structures and on the perfect cell, with the atoms held. Those are the states that were stable in r²SCAN or might become so, and the hybrid hasn't tested any other charge. The valence-band top is the perfect cell's highest level, moved by HSE06's own step from its k-point to the true top, and the gap of 0.7 eV is HSE06's by our DFT code. These values leave out spin–orbit coupling, which narrows the ground state's gap by 0.12 eV. The step from the perfect cell's highest filled level to the valence-band top is 0.13 eV, by two HSE06 runs in our DFT code on r²SCAN+rVV10's structures: the perfect supercell at its one k-point, and the crystal's own cell on a k-mesh. Having only one k-point shifts that level, usually downwards through the exact exchange, and counting the step from it cancels that error.", "A carrier is widely spread in the hybrid. In so small a cell its exchange with itself and the size correction then make its level too deep, so that isn't settled. In our tests such acceptors came out 0.15 to 0.35 eV deeper than measured.", "As the Fermi level rises through the gap, the defect's charge goes from 0 to −1. (0/−1) isn't settled, and came out 0.66 eV above the valence-band top and 0.07 eV below the conduction-band bottom. No positive state was found to be stable in the gap.", "Counting from the valence-band top, the study from r²SCAN+rVV10's energies, in the same gap, has (0/−1) at 0.33 eV.", "At a charge of 0, with one unpaired electron and 41% of the atoms' spin on four In, it has 4 In at 2.28 to 2.31 Å, where P had 4 In at 2.58 Å. At a charge of −1, it has 4 In at 2.26 to 2.29 Å, where P had 4 In at 2.58 Å.", "At a charge of 0 a carrier has a wide orbital, which in so small a cell gains up to 0.09 eV too much by exchange with itself, so it may be bound that much less.", "The study in r²SCAN has this doubt. By a count of its electrons it could be a donor, but no run at a positive charge gave a state that is counted. r²SCAN's valence band lies above HSE06's, and may cover a donor level. So any level near that band may be wrong, and a positive charge may be stable."]}, "run_times": {"this_property": ["Our DFT code, r²SCAN single point, 2 runs (8 atoms): 6 s (36 k-points) and 9 s (144 k-points) on 4 vCPUs (AMD EPYC 9R45).", "Our DFT code, r²SCAN single point with band energies, 4 runs (8 atoms): from 10 s (100 k-points, bands at 3 k-points) to 29 s (100 k-points, bands at 78 k-points) on 4 vCPUs (Intel Xeon), summing to 65 s.", "Our DFT code, HSE06 single point with band energies (8 atoms, 147 k-points, bands at 4 k-points): 2.3 min on 16 vCPUs (AMD EPYC).", "Our DFT code, HSE06 single point (8 atoms, 147 k-points): 84 s on 16 vCPUs (Intel Xeon).", "Our DFT code, r²SCAN DFPT permittivity and Born charges with their ground state (8 atoms, 36 k-points): 3.2 min on 4 vCPUs (Intel Xeon 6975P-C).", "Our DFT code, r²SCAN DFPT Γ-point phonons with their ground state (8 atoms, 36 k-points): 26 min on 4 vCPUs (Intel Xeon Platinum 8375C).", "pydefect, finite-size charge corrections, 11 runs: 1 to 2 s each on 4 vCPUs, summing to 21 s.", "Our DFT code, HSE06 single point of the perfect supercell for the step to the valence-band top (48 atoms, 1 k-point): 62 s on 16 vCPUs (Intel Xeon).", "Our DFT code, HSE06 single point with band edges for the step to the valence-band top (8 atoms, 72 k-points): 22 s on 16 vCPUs (Intel Xeon).", "Its runs, timed or not, include those on the perfect crystal, and the semilocal search for the defect's structures."]}}